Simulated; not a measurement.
{"formula": "Cu9In11Se20", "space_group": "I-4", "property": "band gap", "method": {"name": "HSE06, without phonons or spin–orbit coupling", "program": "dft", "known_error": "In our tests on 80 compounds of Cu or Ag, HSE06 missed the measured gap by 0.35 eV on average, and was usually too narrow."}, "notes": ["Whether the gap is direct is left open, since the calculated cell is nearly 5 copies of a smaller one, whose bands it folds together."], "caution": "Some of these results are doubtful; see the notes after them.", "structure": {"cell": {"a": 13.037, "c": 11.774}, "sites": [["Cu", "2a", 0, 0, 0], ["Cu", "8g", 0.0998, 0.292, 0.4887], ["Cu", "8g", 0.103, 0.7993, 0.2509], ["In", "2b", 0, 0, 0.5], ["In", "2c", 0, 0.5, 0.25], ["In", "2d", 0, 0.5, 0.75], ["In", "8g", 0.0946, 0.8051, 0.7496], ["In", "8g", 0.1046, 0.2933, 0.0088], ["Se", "8g", 0.0337, 0.1408, 0.1299], ["Se", "8g", 0.0456, 0.6617, 0.373], ["Se", "8g", 0.0642, 0.6625, 0.9013], ["Se", "8g", 0.0647, 0.1562, 0.6215], ["Se", "8g", 0.2437, 0.7463, 0.1307]], "relaxed_in": "r²SCAN+rVV10", "starting_structure": "a calculated one from the Materials Project"}, "values": {"band_gap_eV": 0.34, "gap_type": null, "least_direct_gap_eV": null, "band_gap_with_spin_orbit_eV": null}, "ground_state": {"method": "r²SCAN+rVV10", "program": "dft", "energy_above_hull_meV_per_atom": 46, "band_gap_eV": 0.16, "magnetic_order": "none"}, "notes_on_the_results": {"notes": ["HSE06 with spin–orbit coupling wasn't run, since it would probably need more memory than a run is given here.", "Spin–orbit coupling, which is left out, may narrow this gap, or close or invert one so narrow."]}, "run_times": {"this_property": ["HSE06 single point with band energies, 3 runs (40 atoms, 2×2×2 k-mesh): from 93 s (bands at 5 k-points) to 6.4 min (bands at 17 k-points) on 32 vCPUs (Intel Xeon), summing to 13 min.", "HSE06 single point (40 atoms, 2×2×2 k-mesh): 43 s on 32 vCPUs (Intel Xeon).", "r²SCAN single point (40 atoms, 16 k-points): 76 s on 4 vCPUs (Intel Xeon).", "r²SCAN single point (40 atoms, 45 k-points): 47 s on 16 vCPUs (Intel Xeon).", "r²SCAN single point with band energies, 3 runs (40 atoms, 3×3×3 k-mesh): from 37 s (bands at 35 k-points) to 2.3 min (bands at 30 k-points) on 16 vCPUs, summing to 3.6 min.", "r²SCAN+SOC single point with band energies (40 atoms, 3×3×3 k-mesh, with a search for the band edges over many further k-points): 4.2 min on 16 vCPUs (AMD EPYC).", "Together these used 9.5 vCPU-hours.", "Of these, the runs added for a study of the band edges with spin–orbit coupling (methods run: r²SCAN, r²SCAN+SOC) used 2.4 vCPU-hours.", "A calculation may also rest on runs that weren't added for it."]}}